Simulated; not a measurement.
{"material": "amorphous Ti₆₂Ba₁₉Si₁₂Bi₇ oxide", "nominal_atomic_percent": {"Ba": 6.85, "Bi": 2.52, "O": 63.96, "Si": 4.32, "Ti": 22.34}, "how_its_cells_were_made": "The learned potential PET-MAD-S 1.6 cooled 6 melts of about 99 atoms (starting temperature 3100 to 3600 K) at 69 to 79 K/ps, with its pressure corrected to DFT's, to 45% of their starting temperature, and then to 300 K in a few ps. VASP, in r²SCAN+rVV10 without spin, then relaxed each glass's atoms and volume at 0 K. Springs kept the hot anions from pairing. So fast a quench leaves more disorder than a real glass has, and the composition may really crystallise or unmix.", "cells": 6, "density": {"method": "The volume that VASP's r²SCAN+rVV10 gave after the learned potential's quench.", "known_error": "It was 4% from the measured density (root mean square) in 45 oxide glasses and dense films.", "g_per_cm3": 4.48}, "thermal_conductivity": {"method": "Calculated by the harmonic theory of Allen and Feldman, in r²SCAN+rVV10 without spin, by our plane-wave PAW DFT code. That relaxed each cell's atoms again at its volume, to 0.003 eV/Å, and found its force constants by perturbation theory, at 500 eV and Γ. They were interpolated to 4×4×4 wavevectors, with the long-ranged forces of the Born charges. A mode's diffusivity sums its couplings to the others by the heat flux, and we gave that sum's delta function a Gaussian's standard deviation of 1.1 to 1.2 meV, which is four spacings of the lower half of the modes. The modes have Bose–Einstein statistics, and the structure is frozen at every temperature. Anharmonicity, the long free paths of sound waves, any electrons' heat and a film's interfaces are left out.", "known_error": "It usually reads low, and it failed its check on films. For about 55 bulk oxide glasses at room temperature, it gave a median 0.8 of the measured value, and 0.65 to 1.1 for eight in ten. About a quarter of those were measured as diffusivities, which we multiplied by our own heat capacities. For 19 oxide and nitride films the median was 0.8 too, but that range was 0.5 to 1.6, and it predicted the changes between one laboratory's films no better than assuming none. In–Zn and In–Ga–Zn oxides read 0.45 to 0.75, and no oxide of Hf or Zr could be checked. Other temperatures are nearly unchecked, and the cold values can be much lower still, as Si₃N₄'s was at 100 K.", "numerical_tests": "In tests on three to fourteen oxide cells each, other k-points, a higher cutoff or HSE06 moved the value at 300 K by under 2%. Twice the atoms moved Al₂O₃'s by 2%, and SiO₂'s by −1 ± 8%. VASP's force constants, with our own sum, agreed within 3% in two cells.", "cautions": ["Some of these results are doubtful; see the notes after them."], "at_300_k_w_per_m_k": 0.776, "its_standard_error_over_the_cells": 0.01, "by_cell_at_300_k_w_per_m_k": {"1": 0.777, "2": 0.762, "3": 0.833, "4": 0.752, "5": 0.749, "6": 0.781}, "thermal_diffusivity_at_300_k_mm2_per_s": 0.347, "by_temperature_w_per_m_k": {"100 K": 0.382, "150 K": 0.53, "200 K": 0.639, "250 K": 0.718, "300 K": 0.776, "400 K": 0.85, "500 K": 0.892, "600 K": 0.918}, "notes_on_the_results": {"cautions": ["In cell 3, some interpolated modes away from Γ are imaginary, and are left out.", "In cell 3, halving or doubling the Gaussian changes the value at 100 K by 14%."]}}, "minimum_thermal_conductivity": {"method": "Cahill and Pohl's formula, for comparison, with the speeds of sound from Voigt's averages of VASP's r²SCAN+rVV10 elastic constants. For those a learned potential proposed how the ions follow a strain.", "known_error": "For about 75 oxides and nitrides, the value at 300 K was a median 1.0 times the measured one, and 0.7 to 1.6 for eight in ten. Such cells' Young's moduli average about a fifth under the measured ones, so the speeds are probably a tenth low.", "longitudinal_and_transverse_speeds_km_per_s": [5.05, 2.64], "at_300_k_w_per_m_k": 0.91, "at_high_temperature_w_per_m_k": 1.0}, "thermodynamics": {"method": "Our harmonic sums over the same r²SCAN+rVV10 modes of our DFT code, at constant volume.", "known_error": "They weren't checked against measurements. They leave out anharmonicity, expansion, the glass transition and the configurational entropy.", "heat_capacity_j_per_g_k": {"100 K": 0.21, "150 K": 0.312, "200 K": 0.393, "250 K": 0.454, "300 K": 0.5, "400 K": 0.561, "500 K": 0.598, "600 K": 0.62}, "vibrational_entropy_at_300_k_j_per_k_and_mole_of_atoms": 19.7, "zero_point_energy_mev_per_atom": 72.7}, "vibrations": {"method": "Our sums over the same harmonic r²SCAN+rVV10 modes and Allen–Feldman diffusivities of our DFT code, with the cells pooled. A participation ratio is 1 where all atoms share a mode's energy equally.", "known_error": "They weren't checked against measurements. In four cells of various glasses, VASP's wavenumbers agreed within about 5 cm⁻¹ (root mean square). So small a cell describes the lowest band poorly, and overstates a localised mode's participation ratio.", "columns": ["per cent of the modes", "their mean diffusivity in mm²/s", "per cent of the conductivity at 300 K", "their mean participation ratio at Γ", "per cent of the infrared intensity at Γ, by the Born charges of every cell"], "by_wavenumber_per_cm": {"0 to 100": [10.7, 0.489, 20.5, 0.15, 1.3], "100 to 200": [16.0, 0.398, 24.0, 0.41, 5.2], "200 to 300": [16.4, 0.347, 19.9, 0.44, 10.2], "300 to 400": [14.6, 0.303, 13.9, 0.4, 16.4], "400 to 500": [11.8, 0.259, 8.3, 0.36, 16.3], "500 to 600": [9.6, 0.266, 5.8, 0.31, 16.8], "600 to 700": [7.1, 0.309, 4.1, 0.28, 13.3], "700 to 800": [5.1, 0.279, 2.1, 0.2, 7.8], "800 to 900": [4.6, 0.19, 1.0, 0.12, 5.6], "900 to 1000": [3.1, 0.129, 0.4, 0.08, 5.0], "1000 to 1100": [1.0, 0.11, 0.1, 0.04, 2.1]}}, "dielectric_response": {"method": "Perturbation theory in r²SCAN+rVV10 by our DFT code, on a shifted 2×2×2 mesh, with the ions' part from the harmonic modes at Γ. One soft mode can dominate that part in a cell, so these are medians over every cell.", "known_error": "These weren't themselves checked against measurements. In 356 oxide cells both constants were a median 2% above those of a method in VASP, whose static constant erred by about 25% against measured oxides. That one was 1.6 to 1.8 times too high for five of nine films with much La or Zr, and only 0.4 to 0.6 of the four highest measured constants, those of Nb₂O₅, SrTa₂O₆, LaLuO₃ and a bismuth borate.", "electronic_dielectric_constant": 4.27, "static_dielectric_constant": 19.7, "mean_born_charges_e": {"Ba": 2.89, "Bi": 4.49, "O": -2.35, "Si": 3.71, "Ti": 4.63}}, "run_times": ["r²SCAN+rVV10 relaxation, perturbation theory with a field and Allen–Feldman sums in our DFT code, 6 runs (97 to 100 atoms): 489 to 618 s each on 16 vCPUs (AMD EPYC)."]}